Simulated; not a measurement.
{"formula": "BaCaSnSb2", "space_group": "Cmc2_1", "property": "electric field gradients and quadrupole couplings", "method": {"name": "r²SCAN+rVV10", "program": "dft", "known_error": "In our tests on 74 crystals, 83 quadrupole couplings of various elements lay typically 10% from the measured ones, and within 25% four times in five, though small ones can be far off."}, "notes": ["The gradients are for atoms at rest. Vzz is the tensor's principal value of largest size. A coupling is the size of eQVzz/h, for the isotope's tabulated quadrupole moment Q (Stone, IAEA, INDC(NDS)-0833, 2021). A site's number counts its element's sites in the structure's order.", "Spin–orbit coupling is left out, which can move the gradients at and beside Sn and Sb. In our tests it moved some heavy elements' by next to nothing, and Bi's in Bi₂Se₃ by over half.", "The remaining notes are on the crystal's structure and ground state.", "The ground state's two gaps alone don't show whether spin–orbit coupling has inverted the bands.", "With spin–orbit coupling a gap in r²SCAN+rVV10 is usually too narrow, unless the bands are inverted, so it needn't be nearer the real one than the gap without."], "caution": "Some of these results are doubtful; see the notes after them.", "structure": {"cell": {"a": 4.923, "b": 20.054, "c": 7.078}, "sites": [["Ba", "4a", 0, 0.2084, 0], ["Ca", "4a", 0, 0.4261, 0.107], ["Sn", "4a", 0, 0.0443, 0.2737], ["Sb", "4a", 0, 0.1671, 0.5112], ["Sb", "4a", 0, 0.4176, 0.5556]], "relaxed_in": "r²SCAN+rVV10", "starting_structure": "a calculated one from the Open Quantum Materials Database"}, "values": {"sites": {"Ba": {"Vzz_1e21_V_per_m2": 3.3, "asymmetry": 0.56, "isotope": "137Ba", "quadrupole_coupling_size_MHz": 18.8, "highest_NQR_line_MHz": 9.89}, "Ca": {"Vzz_1e21_V_per_m2": -1.47, "asymmetry": 0.65, "isotope": "43Ca", "quadrupole_coupling_size_MHz": 1.45, "highest_NQR_line_MHz": 0.297}, "Sn": {"Vzz_1e21_V_per_m2": -7.4, "asymmetry": 0.2}, "Sb1": {"Vzz_1e21_V_per_m2": 25.8, "asymmetry": 0.35, "Vzz_axis": "towards a neighbouring Sn", "isotope": "121Sb", "quadrupole_coupling_size_MHz": 339, "highest_NQR_line_MHz": 99.4}, "Sb2": {"Vzz_1e21_V_per_m2": -23.7, "asymmetry": 0.95, "Vzz_axis": "at 83° to its shortest bond (to Sn)", "isotope": "121Sb", "quadrupole_coupling_size_MHz": 311, "highest_NQR_line_MHz": 82.9}}}, "ground_state": {"method": "r²SCAN+rVV10", "program": "dft", "energy_above_hull_meV_per_atom": 62, "magnetic_order": "none"}, "notes_on_the_results": {"notes": ["By Löwdin's projections, Sb1's p orbital along the axis of Vzz holds 1.10 electrons, and the two across it 1.43 each on average; Sb2's p orbital along the axis of Vzz holds 1.44 electrons, and the two across it 1.15 each on average. These counts move charge from anions to cations, so they compare only between sites with like neighbours, and to about 0.03 electron. In our tests such counts followed large changes of a gradient, but not always those of about 10%.", "Where the asymmetry is near 1, Vzz's sign and axis say little.", "The remaining notes are on the crystal's structure and ground state.", "In r²SCAN+rVV10, a gap as narrow as this crystal's is often half the real one, or less."]}, "run_times": {"this_property": ["r²SCAN+rVV10 single point with electric field gradients (10 atoms, 144 k-points): 43 s on 4 vCPUs (AMD EPYC).", "r²SCAN+rVV10 single point (10 atoms, 144 k-points): 59 s on 4 vCPUs (AMD EPYC).", "Together these used 6.8 vCPU-minutes."]}}